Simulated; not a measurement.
{"material": "amorphous SiO₂/largely crystalline HfO₂ with an oxide layer of 50% Lu and 50% Nd", "family": "dipole layers between amorphous silica and largely crystalline hafnia", "design": {"dopant": "Lu", "codopant": "Nd", "share": 50}, "added_cations_1e14_per_cm2": {"Lu": 3.63, "Nd": 3.63}, "method": "Learned potentials made this structure. NEP89 quenched the two films, and PET-MAD relaxed them, and then, with every mass set to 25 u, melted the middle of the stack at 5000 K, held it at 3200 K for 4.5 ps, cooled it to 1400 K in 9 ps and then to 100 K, and relaxed it. r²SCAN in our DFT code at 500 eV (PAW, Γ point, dipole correction) then relaxed it for up to 12 steps, towards 0.12 eV/Å. Atoms tagged 0 stayed where the potentials put them, and those tagged 2 moved as one body. The undoped stacks' and crystalline oxides' values were calculated beforehand in our DFT code, with the same PAW files. A threshold shift is the vacuum step of a blank, which is the same stack with a layer of HfO₂, less this stack's. The learned potential is poor for open 4f shells, so it melted La in place of Nd, and only the DFT relaxation tells the two apart. There Nd is trivalent, with its 4f electrons held in the core, so their levels are left out of the gap.", "check_against_measurements": "This method missed its check: for six elements, differences between mean shifts were 0.32 V off, where 0.25 was allowed and predicting no change gives 0.44. That supports a large change's direction, and not its size. The other quantities are unchecked. No measured shift was compared for Lu. No measured shift was compared for Nd.", "limits": "There is no silicon channel, gate metal or fixed charge, and the layer was put at the interface by hand. The potentials have no explicit long-range electrostatics. PET-MAD's energies favour large dipoles more than r²SCAN's do, so it probably exaggerates differences between layers. The slab's free faces can set its gap. The melt's height is fixed by an assumed volume for each oxide, which the added thickness mostly repeats.", "note": "This is one small glass. Its step scatters from glass to glass by 0.6 to 1.2 V, depending on the layer, so only the mean of many is a prediction. A state's shares are as our DFT code divides it among the atoms, and another division would give other shares.", "caution": "Some of these results are doubtful; see the notes after them.", "zero_of_the_shifts": "The blank only adds HfO₂ to HfO₂, which should shift nothing, yet its vacuum step lies 0.26 ± 0.05 V from that of the stack with no layer, for an unknown cause. So the zero of these shifts is unsure by about that much, and those from the blank were mostly more negative than the measured ones.", "threshold_shift_of_all_cells_V": {"mean": -0.295, "standard_error": 0.064, "cells": 128, "mean_from_the_stack_with_no_layer": -0.03}, "r2SCAN": {"vacuum_step_hafnia_less_silica_eV": -1.092, "slab_gap_eV": 3.866, "highest_filled_state_shares": {"O": 0.94, "Si": 0.02, "Hf": 0.0, "Lu": 0.03, "Nd": 0.01}, "lowest_empty_state_shares": {"O": 0.44, "Si": 0.0, "Hf": 0.56, "Lu": 0.0, "Nd": 0.0}, "threshold_shift_V": -0.749, "largest_force_left_eV_per_angstrom": 0.06, "dopants": {"Lu": {"effective_coordination_number": 5.21, "oxygen_bond_angstrom": 2.194, "share_of_its_oxygens_on_Si": 0.43, "share_of_its_oxygens_on_Hf": 0.57}, "Nd": {"effective_coordination_number": 5.32, "oxygen_bond_angstrom": 2.386, "share_of_its_oxygens_on_Si": 0.61, "share_of_its_oxygens_on_Hf": 0.39}}, "Si_O_Si_bridges": 41, "oxygens_on_one_Si": 14, "O_O_bonds": 0}, "structure_from_the_learned_potentials": {"cell_angstrom": [10.5, 10.5, 30.0], "elements": "O Si O Si O O Si Si O Si O Si O O O O Si O O O O Si Si O O O Si O O O O O Si O O O O Si O O O O Si O O Si Si Si O O O Si O O Si O O O O O O Si Si O O O O O Si Si Si Si O Hf O O Hf O O O Hf Hf O O O Hf O Hf O Hf O O Hf O O O O Hf O O O O O Hf Hf O O Hf Hf O O Hf Hf O Hf O O Hf O O O O O O O O Hf O Hf O Hf O O O O O O Hf O O O Hf Hf Hf Lu Lu O O Nd Nd O O O O Lu Nd O O Lu Nd O O O O", "tags": "00111000011111000101011110011001010101110110101111110011011000000000001111222222211212111121222212111111212122222222212111122221112212121111211111111111111111111111", "positions_angstrom": [[10.264, 2.8, 5.736], [2.263, 7.018, 7.28], [2.1, 4.164, 13.083], [6.69, 9.28, 12.566], [3.395, 7.226, 11.431], [3.798, 2.827, 8.525], [10.419, 5.594, 7.776], [8.931, 3.667, 6.245], [3.517, 6.931, 6.277], [3.9, 8.666, 11.974], [6.64, 10.209, 11.159], [4.116, 2.874, 10.108], [6.289, 5.629, 12.769], [5.081, 1.584, 10.392], [2.628, 7.058, 8.861], [5.298, 7.05, 8.101], [6.586, 6.3, 8.693], [5.356, 8.393, 12.599], [7.691, 7.498, 8.758], [7.299, 3.7, 11.448], [1.378, 5.684, 7.097], [0.525, 1.519, 15.842], [1.361, 4.339, 14.582], [9.158, 2.114, 10.055], [9.086, 6.561, 10.936], [4.754, 1.205, 6.584], [3.985, 2.627, 6.921], [6.7, 10.393, 13.736], [9.02, 1.214, 12.568], [5.816, 10.239, 8.554], [1.142, 0.468, 6.366], [4.114, 9.676, 10.677], [9.658, 3.0, 8.806], [1.65, 5.414, 10.774], [2.437, 2.69, 6.372], [4.878, 1.657, 13.298], [10.167, 6.987, 8.552], [6.16, 4.828, 11.39], [4.754, 4.132, 10.856], [0.989, 2.751, 14.878], [7.506, 3.908, 5.458], [1.184, 8.21, 10.77], [5.405, 10.496, 10.12], [3.308, 9.922, 7.676], [0.517, 0.381, 11.131], [5.055, 7.336, 6.514], [0.417, 9.534, 10.186], [9.05, 7.497, 9.648], [6.376, 5.889, 10.195], [8.012, 8.436, 12.817], [9.385, 9.063, 9.995], [1.657, 3.978, 11.532], [1.452, 8.335, 6.772], [1.031, 9.946, 8.773], [2.168, 6.947, 10.416], [0.313, 3.066, 11.678], [5.306, 8.948, 6.29], [2.668, 2.816, 10.901], [2.965, 9.37, 13.097], [5.923, 6.235, 5.648], [10.247, 4.506, 8.958], [1.723, 9.815, 7.351], [6.281, 4.722, 6.22], [6.855, 5.044, 7.709], [4.933, 3.802, 6.292], [8.547, 2.899, 7.628], [9.44, 5.187, 6.555], [0.447, 2.175, 8.221], [0.943, 2.064, 6.651], [4.836, 10.209, 7.249], [3.005, 0.75, 16.907], [9.984, 1.663, 11.391], [2.184, 6.149, 19.267], [4.272, 9.169, 18.54], [0.668, 6.43, 24.478], [0.662, 8.872, 24.54], [9.417, 2.484, 24.117], [2.413, 6.48, 22.519], [4.163, 6.429, 24.476], [2.414, 1.232, 22.535], [2.413, 7.726, 24.108], [5.88, 1.29, 15.241], [9.417, 1.243, 19.526], [9.414, 9.204, 22.726], [7.682, 10.277, 20.956], [5.916, 2.484, 24.117], [2.351, 9.33, 19.394], [5.955, 0.781, 20.491], [8.244, 7.788, 16.014], [9.322, 6.005, 19.897], [5.911, 6.484, 22.519], [3.209, 3.89, 18.314], [0.666, 5.067, 23.001], [2.414, 3.95, 22.72], [7.665, 8.872, 24.541], [0.665, 3.629, 24.536], [4.307, 7.687, 19.961], [9.414, 7.728, 24.11], [0.045, 7.869, 20.325], [6.049, 10.035, 18.863], [9.694, 6.293, 18.072], [7.583, 5.325, 20.928], [7.443, 7.38, 19.344], [9.48, 9.745, 20.131], [4.164, 10.319, 23.017], [6.001, 2.344, 17.012], [9.417, 6.48, 22.523], [2.53, 4.277, 20.146], [7.666, 10.32, 23.02], [5.916, 3.955, 22.722], [7.666, 1.187, 24.494], [2.415, 2.482, 24.118], [0.664, 10.319, 23.018], [9.418, 3.95, 22.718], [7.668, 5.066, 22.999], [0.668, 1.185, 24.494], [4.162, 8.87, 24.538], [9.935, 2.791, 20.626], [4.166, 1.184, 24.493], [8.826, 9.629, 18.271], [4.182, 10.333, 20.921], [4.181, 5.118, 20.938], [9.2, 3.988, 19.394], [5.916, 9.208, 22.73], [7.668, 3.629, 24.532], [5.915, 1.236, 22.535], [5.914, 7.726, 24.108], [0.944, 0.259, 14.866], [7.255, 8.486, 17.558], [6.747, 2.251, 19.509], [4.164, 5.066, 23.001], [2.413, 9.205, 22.727], [1.379, 2.539, 20.17], [9.415, 1.231, 22.536], [0.724, 10.488, 20.954], [7.663, 6.432, 24.472], [3.736, 1.408, 15.626], [2.089, 7.66, 20.469], [0.588, 4.911, 20.914], [1.761, 7.293, 16.386], [4.164, 3.627, 24.534], [5.116, 3.158, 18.607], [2.538, 0.855, 20.258], [5.911, 6.273, 20.231], [10.228, 6.738, 16.132], [6.949, 1.915, 12.458], [7.153, 2.449, 14.459], [5.262, 7.906, 17.346], [3.449, 5.99, 17.17], [2.783, 1.417, 13.32], [4.116, 2.386, 20.334], [3.701, 0.896, 18.379], [10.499, 5.211, 14.57], [10.465, 8.199, 14.506], [1.897, 8.811, 14.953], [8.479, 6.141, 12.999], [2.542, 4.776, 15.537], [7.054, 10.389, 16.357], [7.99, 1.283, 17.811], [8.926, 9.871, 14.671], [5.64, 5.069, 18.649], [3.124, 9.638, 16.701], [9.498, 1.433, 16.262], [1.516, 1.373, 17.129]]}, "structure_after_r2SCAN": {"cell_angstrom": [10.5, 10.5, 30.0], "elements": "O Si O Si O O Si Si O Si O Si O O O O Si O O O O Si Si O O O Si O O O O O Si O O O O Si O O O O Si O O Si Si Si O O O Si O O Si O O O O O O Si Si O O O O O Si Si Si Si O Hf O O Hf O O O Hf Hf O O O Hf O Hf O Hf O O Hf O O O O Hf O O O O O Hf Hf O O Hf Hf O O Hf Hf O Hf O O Hf O O O O O O O O Hf O Hf O Hf O O O O O O Hf O O O Hf Hf Hf Lu Lu O O Nd Nd O O O O Lu Nd O O Lu Nd O O O O", "tags": "00111000011111000101011110011001010101110110101111110011011000000000001111222222211212111121222212111111212122222222212111122221112212121111211111111111111111111111", "positions_angstrom": [[10.264, 2.8, 5.736], [2.263, 7.018, 7.28], [2.16, 4.168, 13.035], [6.732, 9.301, 12.509], [3.403, 7.247, 11.443], [3.798, 2.827, 8.525], [10.419, 5.594, 7.776], [8.931, 3.667, 6.245], [3.517, 6.931, 6.277], [3.941, 8.698, 11.93], [6.683, 10.21, 11.1], [4.168, 2.886, 10.102], [6.404, 5.598, 12.769], [5.132, 1.595, 10.359], [2.628, 7.058, 8.861], [5.298, 7.05, 8.101], [6.586, 6.3, 8.693], [5.401, 8.406, 12.547], [7.691, 7.498, 8.758], [7.337, 3.69, 11.304], [1.378, 5.684, 7.097], [0.549, 1.549, 15.712], [1.343, 4.391, 14.481], [9.189, 2.092, 10.055], [9.081, 6.53, 10.92], [4.754, 1.205, 6.584], [3.985, 2.627, 6.921], [6.752, 10.413, 13.664], [9.058, 1.199, 12.558], [5.816, 10.239, 8.554], [1.142, 0.468, 6.366], [4.142, 9.672, 10.616], [9.658, 3.0, 8.806], [1.688, 5.399, 10.742], [2.437, 2.69, 6.372], [4.922, 1.631, 13.184], [10.167, 6.987, 8.552], [6.227, 4.841, 11.373], [4.794, 4.137, 10.868], [0.975, 2.812, 14.781], [7.506, 3.908, 5.458], [1.189, 8.195, 10.767], [5.428, 10.509, 10.101], [3.308, 9.922, 7.676], [0.559, 0.362, 11.131], [5.055, 7.336, 6.514], [0.425, 9.518, 10.183], [9.05, 7.487, 9.651], [6.332, 5.937, 10.198], [8.074, 8.491, 12.753], [9.392, 9.052, 10.004], [1.706, 3.964, 11.494], [1.452, 8.335, 6.772], [1.031, 9.946, 8.773], [2.187, 6.947, 10.416], [0.387, 3.022, 11.665], [5.306, 8.948, 6.29], [2.726, 2.788, 10.904], [3.025, 9.476, 13.016], [5.923, 6.235, 5.648], [10.247, 4.506, 8.958], [1.723, 9.815, 7.351], [6.281, 4.722, 6.22], [6.855, 5.044, 7.709], [4.933, 3.802, 6.292], [8.547, 2.899, 7.628], [9.44, 5.187, 6.555], [0.447, 2.175, 8.221], [0.943, 2.064, 6.651], [4.836, 10.209, 7.249], [3.06, 0.875, 16.763], [10.027, 1.64, 11.38], [2.295, 6.231, 19.108], [4.356, 9.26, 18.372], [0.75, 6.508, 24.301], [0.745, 8.949, 24.362], [9.5, 2.562, 23.94], [2.496, 6.557, 22.342], [4.245, 6.506, 24.299], [2.497, 1.309, 22.358], [2.496, 7.803, 23.931], [5.891, 1.321, 15.092], [9.486, 1.288, 19.346], [9.496, 9.282, 22.549], [7.755, 10.335, 20.782], [5.999, 2.561, 23.94], [2.43, 9.414, 19.211], [6.03, 0.847, 20.324], [8.317, 7.783, 15.835], [9.393, 6.063, 19.75], [5.993, 6.561, 22.341], [3.294, 3.972, 18.147], [0.749, 5.144, 22.824], [2.497, 4.027, 22.543], [7.748, 8.95, 24.364], [0.747, 3.706, 24.359], [4.389, 7.773, 19.793], [9.497, 7.805, 23.932], [0.131, 7.93, 20.157], [6.132, 10.13, 18.678], [9.79, 6.318, 17.932], [7.641, 5.391, 20.761], [7.522, 7.424, 19.163], [9.553, 9.801, 19.956], [4.247, 10.396, 22.84], [6.051, 2.336, 16.888], [9.5, 6.557, 22.345], [2.61, 4.345, 19.977], [7.748, 10.397, 22.842], [5.998, 4.032, 22.545], [7.748, 1.264, 24.317], [2.498, 2.559, 23.94], [0.747, 10.396, 22.841], [9.501, 4.027, 22.541], [7.75, 5.144, 22.822], [0.75, 1.262, 24.317], [4.245, 8.948, 24.36], [10.009, 2.829, 20.45], [4.248, 1.262, 24.316], [8.88, 9.648, 18.111], [4.259, 10.406, 20.746], [4.271, 5.187, 20.761], [9.265, 4.043, 19.262], [5.998, 9.286, 22.553], [7.751, 3.706, 24.355], [5.998, 1.313, 22.358], [5.996, 7.804, 23.931], [1.0, 0.33, 14.704], [7.32, 8.513, 17.358], [6.819, 2.334, 19.372], [4.247, 5.143, 22.824], [2.496, 9.282, 22.549], [1.45, 2.611, 19.966], [9.498, 1.308, 22.359], [0.802, 10.561, 20.78], [7.745, 6.509, 24.295], [3.73, 1.6, 15.485], [2.175, 7.751, 20.3], [0.676, 4.991, 20.744], [1.856, 7.441, 16.353], [4.246, 3.705, 24.356], [5.194, 3.223, 18.451], [2.603, 0.935, 20.093], [5.984, 6.345, 20.041], [10.358, 6.782, 16.017], [6.978, 1.929, 12.346], [7.156, 2.491, 14.346], [5.303, 7.95, 17.19], [3.518, 6.06, 17.083], [2.788, 1.474, 13.253], [4.177, 2.476, 20.182], [3.767, 1.016, 18.225], [10.477, 5.264, 14.376], [10.539, 8.253, 14.405], [1.967, 8.885, 14.855], [8.545, 6.277, 13.031], [2.417, 4.919, 15.499], [7.124, 10.376, 16.196], [8.004, 1.276, 17.667], [8.96, 9.917, 14.559], [5.695, 5.154, 18.448], [3.261, 9.782, 16.507], [9.52, 1.399, 16.101], [1.536, 1.407, 17.002]]}, "notes_on_the_results": {"known_limit": "Where our DFT code holds a lanthanide's 4f shell in the core, it uses pslibrary's PAW files with an added f projector. That projector was set by agreement with VASP, so a repeat in VASP isn't wholly independent. "}, "run_times": ["melt and quench of 2 cells with the learned potential PET-MAD, 64 runs (164 atoms): 2,451 to 6,297 s each on 4 vCPUs (AMD EPYC, Intel Xeon).", "r²SCAN relaxation in our DFT code, 128 runs (164 atoms): 128 to 1,250 s each on 16 vCPUs (AMD EPYC, Intel Xeon).", "HSE06 single point in our DFT code, 4 runs (164 atoms): 422 to 1,020 s each on 16 vCPUs (AMD EPYC, Intel Xeon)."]}